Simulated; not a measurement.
{"series": "Ni(iPr-dad)* (iPr-dad is 1,4-diisopropyl-1,4-diazabutadiene, C8H16N2), on the clean faces of conductors", "what_changes": "the face", "about": "These values are gathered from the members' own records, and the series may have further members that aren't given here. A pair of members is compared in the methods that have both. The methods disagree on it if two put it in opposite orders, each by more than any stated margin, and it's otherwise too close to tell if one is within that margin. Signs are counted likewise. A percentage is null where the mean size is within the margin. Agreement between methods doesn't show that they're right.", "quantities": [{"quantity": "the energy of Ni(solid) + 8 CH4(g) + 2 NH3(g) → Ni(iPr-dad)* + 11 H2(g), in eV", "methods_and_checks": ["Plane-wave PAW DFT. rev-vdW-DF2 made the structures and vibrations, from starts that learned potentials proposed, and r²SCAN+rVV10, optB88-vdW and RPBE are single points on those structures. optB88-vdW is close kin to rev-vdW-DF2, so their agreement shows little, and RPBE has no dispersion, so it binds large fragments too weakly. A star marks what is adsorbed. Each fragment is alone in its cell on a clean face, where a film that grows is crowded and rough. Energies are electronic, with no zero-point energy unless they say so. Against 9 binding energies of H, O and small molecules on Ru, Rh and Ir, derived from measurements, the mean absolute error was 0.33 eV (29% of the mean size) in rev-vdW-DF2, 0.49 (43%) in r²SCAN+rVV10, 0.33 (29%) in optB88-vdW and 0.29 (25%) in RPBE. In rev-vdW-DF2, all of them were too strong. RPBE's error is mostly that of NH₃ and two alkanes, which it binds too weakly or not at all. In rev-vdW-DF2, 7 differences between them of over 0.2 eV (0.61 on average) were 25% off, and 100% had the right sign. So rev-vdW-DF2 missed our pass mark (0.2 eV and 25%, with differences under 50% off and 85% right in sign). Trends between faces are barely tested. No measured case had a halogen, a precursor or a large ligand, or was on Mo or a compound. In all 26 whole reactions that were checked against tabulated enthalpies (of metal halides, carbonyls and RuO₄), all four methods put the way from the gaseous precursor to the film too far uphill, by a mean 1.6 to 1.9 eV a molecule (47% to 57% of the mean size). Their spread doesn't show this error, and how it's shared among the steps is unknown."], "members": [{"member": "Ni(111)", "rev-vdW-DF2": 6.41, "r²SCAN+rVV10": 7.21, "optB88-vdW": 6.18, "RPBE": 10.04}, {"member": "NiAl(100)", "rev-vdW-DF2": 4.29, "r²SCAN+rVV10": 5.21, "optB88-vdW": 4.03, "RPBE": 7.51}, {"member": "NiAl(110)", "rev-vdW-DF2": 6.85, "r²SCAN+rVV10": 7.89, "optB88-vdW": 6.59, "RPBE": 9.52}, {"member": "NiSi(010)", "note": "It moves distant atoms of the slab by up to 0.43 Å, so its energy may include a change of the face itself. ", "rev-vdW-DF2": 4.79, "r²SCAN+rVV10": 5.48, "optB88-vdW": 4.72}, {"member": "NiSi(111)", "rev-vdW-DF2": 4.82, "r²SCAN+rVV10": 5.54, "optB88-vdW": 4.68, "RPBE": 8.16}, {"member": "NiSi₂(111)", "rev-vdW-DF2": 5.65, "r²SCAN+rVV10": 6.44, "optB88-vdW": 5.49, "RPBE": 8.87}, {"member": "Ni₂Al₃(10-11)", "rev-vdW-DF2": 4.58, "r²SCAN+rVV10": 5.59, "optB88-vdW": 4.29, "RPBE": 7.62}, {"member": "δ-Ni₂Si(100)", "rev-vdW-DF2": 5.56, "r²SCAN+rVV10": 6.33, "optB88-vdW": 5.5, "RPBE": 8.97}]}]}